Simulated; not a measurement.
{"formula": "ThTi2O6", "space_group": "C2/m", "property": "relaxed structure and formation energy", "method": {"name": "r²SCAN", "program": "our DFT code", "known_error": "On oxides and halides in our tests, it missed measured formation enthalpies by 0.07 eV per atom and volumes by 1% on average. Its competing phases and elements may have used any of our builds. Put on one zero, their energies agreed within 0.13 meV per atom in nine of ten, but about one magnetic run in fifty ended in another state."}, "notes": ["A learned potential took the relaxation's first steps, and DFT finished it. No distortion of lower symmetry was looked for, except any that an order of spins or orbitals brings, so the crystal may be unstable against one.", "The values with spin–orbit coupling rest on a further run, with no atom moved. All the others leave it out. In our tests on ThN and ThTe, the coupling raised the formation energy by 0.01 eV per atom in our DFT code, but by 0.06 and 0.03 in VASP.", "The hull is built from a list of measured and predicted phases of these elements, in the same method. Most of those were relaxed by a learned potential and then loosely by DFT, which in a few left the potential's cell as it was.", "In our tests the cohesive energies of 22 transition metals missed by 0.4 eV per atom on average, and a compound carries its elements' errors in proportion.", "In our tests the cohesive energies of Th to Cm missed by up to 1 eV per atom.", "A label such as O1 counts that element's sites, in the structure's order.", "The formation energy is relative to fcc Th, ω-Ti (lower in r²SCAN than its usual form) and O₂ molecules.", "Thorium has no stable isotope, so this crystal is radioactive.", "In a wide-gap oxide of Ti, V, Nb, Ta, Mo or W, the gap in r²SCAN is typically 0 to 15% below the measured edge of absorption, by our tests."], "values": {"formation_energy_eV_per_atom": -3.615, "energy_above_hull_meV_per_atom": 0, "cohesive_energy_eV_per_atom": 7.21, "band_gap_eV": 3.44, "gap_is_direct": false, "least_direct_gap_eV": 3.69, "density_g_per_cm3": 6.06, "volume_Å3_per_atom": 12.89, "magnetic_order": "none", "formation_energy_with_spin_orbit_eV_per_atom": -3.616, "band_gap_with_spin_orbit_eV": 3.38, "least_direct_gap_with_spin_orbit_eV": 3.6, "dimensions_of_bonding": 3, "is_polar": false, "nearest_neighbours_Å": {"Ti–O": 1.85, "Th–O": 2.32}, "neighbours": {"Th": "8 O (2 at 2.32, 4 at 2.34 and 2 at 2.85 Å)", "Ti": "6 O at 1.85 to 2.10 Å [TiO₆ octahedron, uneven bonds, angles 77 to 105°]", "O1": "2 Ti at 1.85 and 2.05 Å (102° apart) and 1 Th at 2.32 Å", "O2": "3 Ti (2 at 1.97 and 1 at 2.10 Å) and 1 Th at 2.85 Å", "O3": "1 Ti at 1.87 Å and 2 Th at 2.34 Å"}, "shortest_distances_of_other_pairs_Å": {"Ti–Ti": 3.05, "Th–Ti": 3.59, "Th–Th": 3.82}, "lowest_mixture_of_other_formulas": [{"formula": "TiO2", "space_group": "I4_1/amd", "share_of_atoms": 0.667, "formation_energy_eV_per_atom": -3.326, "structure_is_from": "the Materials Project"}, {"formula": "ThO2", "space_group": "Fm-3m", "share_of_atoms": 0.333, "formation_energy_eV_per_atom": -4.194, "structure_is_from": "the Materials Project"}], "energy_above_that_mixture_meV_per_atom": 0}, "measured": ["Measured at an unlisted temperature: a = 9.814 Å, b = 3.823 Å, c = 7.031 Å and β = 118.82° (Mitchell and Chakhmouradian, Physics and Chemistry of Minerals, 1999; COD 9006639). The relaxed volume is 0.4% larger. In the measured cell, the relaxed fractional coordinates put every atom within 0.04 Å of its measured place.", "The measured enthalpy of formation is −3.566 eV per atom, at 298 K, by oxide melt drop solution calorimetry, taken here to be of the form with space group C2/m (Helean et al., 2003).", "A measured enthalpy of formation is usually for about 298 K, and from the elements in their standard states. It includes zero-point motion and the heat that the compound and its elements take up from 0 K, which a calculated formation energy leaves out.", "Measured: density 6.13 g/cm³ (synthetic, calcined hydroxides, X-ray diffraction).", "Measured: density 6.08 g/cm³ (β, brannerite, single crystal, from lattice constants, X-ray).", "Measured: density 6.08 g/cm³ (synthetic, solid-state reaction at 1610 C, X-ray diffraction).", "Measured: formation enthalpy -3097 kJ/mol (298 K, oxide melt drop solution calorimetry).", "Measured: formation enthalpy -3095 kJ/mol (brannerite, drop solution calorimetry).", "Measured: volume 12.84 Å³/atom (diffraction).", "Measured: volume 12.86 Å³/atom (diffraction)."], "structure": {"cell": {"a": 9.852, "b": 3.823, "c": 7.05, "beta": 119.07}, "sites": [["Th", "2a", 0, 0, 0], ["Ti", "4i", 0.1765, 0, 0.6062], ["O", "4i", 0.0237, 0, 0.6879], ["O", "4i", 0.2791, 0, 0.4056], ["O", "4i", 0.3439, 0, 0.8899]], "relaxed_in": "r²SCAN", "before_relaxation": {"source": "a measured one from the Crystallography Open Database", "space_group": "C2/m", "cell": {"a": 9.814, "b": 3.823, "c": 7.031, "beta": 118.82}, "sites": [["Th", "2a", 0, 0, 0], ["Ti", "4i", 0.1764, 0, 0.6052], ["O", "4i", 0.02, 0, 0.685], ["O", "4i", 0.283, 0, 0.41], ["O", "4i", 0.34, 0, 0.885]]}}, "notes_on_the_results": {"notes": ["Through its 8 O, Th shares edges with 2 Th and 6 Ti, and corners with 2 Ti. Through its 6 O, Ti shares edges with 3 Th and 3 Ti, and corners with 1 Th and 2 Ti (Ti–O–Ti 152°).", "The TiO₂ in the mixture lies 14 meV per atom below its usual form, which is in space group P4_2/mnm (COD 9001681).", "Another structure of this formula, a measured one (COD 1531028) in space group C2/c, lies 2 meV per atom above the crystal, which counts as a tie, and its volume is about 6% smaller.", "The relaxed crystal is itself among the listed phases, one from the Materials Project, and the Materials Project or the COD lists a sample in its space group.", "No moments survive from a start with parallel spins.", "The band gap is indirect, from a point near k = (0.42, 0.27, 0.06) to the zone-boundary point k = (1, 0, −0.5). The least direct gap lies at a point near k = (0.09, 0, 0.01). Here k is in the reciprocal axes of the conventional cell."]}, "run_times": {"relaxation_and_ground_state": ["Our DFT code, r²SCAN single point, 3 runs (9 atoms): from 14 s (100 k-points, spin-polarised) to 19 s (360 k-points) on 4 vCPUs, summing to 47 s.", "Our DFT code, r²SCAN relaxation (9 atoms, 100 k-points, 6 steps): 12 s on 4 vCPUs (Intel Xeon 6975P-C).", "Our DFT code, r²SCAN single point with band energies (9 atoms, 100 k-points, bands at 157 k-points): 5 s on 16 vCPUs (AMD EPYC).", "Our DFT code, r²SCAN single point with band energies, 2 runs (9 atoms, 100 k-points): 9 s (bands at 35 k-points) and 10 s (bands at 10 k-points) on 4 vCPUs (Intel Xeon Platinum 8259CL).", "Our DFT code, r²SCAN+SOC single point with band energies (9 atoms, 60 k-points, bands at 14 k-points): 17 s on 4 vCPUs (Intel Xeon Platinum 8259CL).", "Together these used 7.7 vCPU-minutes."]}}